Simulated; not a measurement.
{"formula": "Sc3ZrCo4", "space_group": "P4/mmm", "property": "Bader charges", "method": {"name": "r²SCAN, with Bader's analysis of the density", "program": "our DFT code", "known_error": "In our tests on over 100 crystals, our DFT code's and VASP's mean charges of an element differed by 0.01 e in the median, and by about 0.3 e at most, in perchlorates, where our DFT code's match a calculation with all the electrons."}, "notes": ["A Bader charge is not an oxidation state: in a salt it's usually smaller, and in an alloy it also counts how the atoms share the space.", "Our own script averages the atoms' charges, and gives any maximum of the density on a bond between two like atoms of a non-metal or metalloid to those atoms.", "Electrons between the atoms, as in an electride, count as an atom's unless the density has a maximum there.", "The remaining notes are on the crystal's structure and ground state.", "r²SCAN can give a metal moments that are too large, or that the real one lacks, and can choose the wrong order."], "values": {"mean_charges_e": {"Sc": 1.44, "Zr": 1.31, "Co": -1.41}, "mean_basin_volumes_Å3": {"Sc": 10.7, "Zr": 14.4, "Co": 19.8}}, "structure": {"cell": {"a": 4.465, "c": 6.313}, "sites": [["Sc", "1a", 0, 0, 0], ["Sc", "1b", 0, 0, 0.5], ["Sc", "1c", 0.5, 0.5, 0], ["Zr", "1d", 0.5, 0.5, 0.5], ["Co", "4i", 0, 0.5, 0.2531]], "relaxed_in": "r²SCAN", "starting_structure": "a calculated one from the Alexandria database"}, "ground_state": {"method": "r²SCAN", "program": "our DFT code", "energy_above_hull_meV_per_atom": 0, "magnetic_order": "ferromagnetic"}, "run_times": {"this_property": ["Our DFT code, r²SCAN single point with Bader charges (8 atoms, 720 k-points, spin-polarised): 94 s on 4 vCPUs (AMD EPYC)."]}}